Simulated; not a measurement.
{"formula": "Hf2W4Al3C3", "space_group": "C2/c", "property": "relaxed structure and formation energy", "method": {"name": "r²SCAN", "program": "our DFT code", "known_error": "On alloys and other crystals with few anions or none in our tests, it missed measured formation enthalpies by 0.05 eV per atom and volumes by 1.5% on average. Its competing phases and elements may have used any of our builds. Put on one zero, their energies agreed within 0.13 meV per atom in nine of ten, but about one magnetic run in fifty ended in another state."}, "notes": ["A learned potential took the relaxation's first steps, and DFT finished it. No distortion of lower symmetry was looked for, except any that an order of spins or orbitals brings, so the crystal may be unstable against one.", "The values with spin–orbit coupling rest on a further run, with no atom moved. All the others leave it out. In our tests on six compounds, our DFT code and VASP differed by 0.01 eV per atom on average in the coupling's effect on the formation energy.", "The hull is built from a list of measured and predicted phases of these elements, in the same method. Most of those were relaxed by a learned potential and then loosely by DFT, which in a few left the potential's cell as it was.", "In our tests the cohesive energies of 22 transition metals missed by 0.4 eV per atom on average, and a compound carries its elements' errors in proportion.", "The states at the Fermi level are averaged over about 0.1 eV.", "A label such as W1 counts that element's sites, in the structure's order.", "The formation energy is relative to hcp Hf, bcc W, fcc Al and graphite.", "Our list of phases has no other structure of this formula, so none was compared."], "values": {"formation_energy_eV_per_atom": -0.378, "energy_above_hull_meV_per_atom": 85, "cohesive_energy_eV_per_atom": 6.9, "band_gap_eV": 0.0, "states_at_fermi_level_per_eV_per_atom": 0.41, "unenhanced_sommerfeld_coefficient_mJ_per_K2_per_mol_of_atoms": 0.98, "density_g_per_cm3": 12.0, "volume_Å3_per_atom": 13.95, "magnetic_order": "none", "formation_energy_with_spin_orbit_eV_per_atom": -0.365, "band_gap_with_spin_orbit_eV": 0.0, "states_at_fermi_level_with_spin_orbit_per_eV_per_atom": 0.39, "dimensions_of_bonding": 3, "is_polar": false, "nearest_neighbours_Å": {"W–C": 2.06, "Hf–C": 2.33, "Al–Al": 2.68}, "neighbours": {"Hf": "3 C (2 at 2.33 and 1 at 2.36 Å), 8 W at 3.08 to 3.16 Å, 6 Al at 3.12 to 3.37 Å and 2 Hf at 3.55 and 3.69 Å", "W1 and W2": "3 C at 2.06 to 2.15 Å, 3 Al at 2.76 to 2.78 Å, 5 W at 2.81 to 3.11 Å and 4 Hf at 3.08 to 3.16 Å", "Al1 and Al2": "4 Al at 2.68 Å, 4 W at 2.76 to 2.78 Å and 4 Hf at 3.12 to 3.37 Å", "C1 and C2": "4 W at 2.06 to 2.15 Å and 2 Hf at 2.33 to 2.36 Å [CW₄Hf₂ octahedron, angles 83 to 100°]"}, "lowest_mixture_of_other_formulas": [{"formula": "HfC", "space_group": "Fm-3m", "share_of_atoms": 0.333, "formation_energy_eV_per_atom": -1.086, "structure_is_from": "the Materials Project"}, {"formula": "W3Al8", "space_group": "C2/m", "share_of_atoms": 0.262, "formation_energy_eV_per_atom": -0.2, "structure_is_by_analogy": true}, {"formula": "W3Al", "space_group": "Pm-3n", "share_of_atoms": 0.238, "formation_energy_eV_per_atom": -0.082, "structure_is_by_analogy": true}, {"formula": "WC", "space_group": "P-6m2", "share_of_atoms": 0.167, "formation_energy_eV_per_atom": -0.177, "structure_is_from": "the Materials Project"}], "energy_above_that_mixture_meV_per_atom": 85}, "structure": {"cell": {"a": 9.248, "b": 5.352, "c": 13.893, "beta": 103.23}, "sites": [["Hf", "8f", 0.044, 0.0828, 0.8862], ["W", "8f", 0.1092, 0.4106, 0.0803], ["W", "8f", 0.2264, 0.4182, 0.4197], ["Al", "4e", 0, 0.4357, 0.25], ["Al", "8f", 0.2387, 0.1527, 0.2501], ["C", "4c", 0.25, 0.25, 0], ["C", "8f", 0.0813, 0.2432, 0.4999]], "relaxed_in": "r²SCAN", "before_relaxation": {"source": "a calculated one from the Open Quantum Materials Database", "space_group": "C2/c", "cell": {"a": 9.305, "b": 5.382, "c": 13.947, "beta": 103.26}, "sites": [["Hf", "8f", 0.0451, 0.0829, 0.8886], ["W", "8f", 0.1095, 0.4119, 0.0808], ["W", "8f", 0.2255, 0.4182, 0.4193], ["Al", "4e", 0, 0.4413, 0.25], ["Al", "8f", 0.2364, 0.1508, 0.2502], ["C", "4c", 0.25, 0.25, 0], ["C", "8f", 0.0811, 0.2426, 0.5]]}}, "notes_on_the_results": {"notes": ["Through its 3 C, Hf shares edges with 1 Hf and 2 W, and corners with 1 Hf (Hf–C–Hf 180°) and 8 W. Through its 3 C, each W shares edges with 1 Hf and 2 W, and corners with 4 Hf and 5 W (W–C–W 94 to 180°). That count leaves out Al.", "No lower state came from starting with parallel or opposed spins."]}, "run_times": {"relaxation_and_ground_state": ["The learned potential PET-MAD, first guess at the structure, which DFT may not use (24 atoms): 14 s on 4 vCPUs (AMD EPYC).", "Our DFT code, r²SCAN single point, 13 runs: from 11 s (24 atoms, 96 k-points, light settings) to 81 s (48 atoms, 48 k-points, spin-polarised, light settings) on 16 vCPUs, summing to 6.5 min.", "Our DFT code, r²SCAN relaxation (24 atoms, 120 k-points, 6 steps): 25 s on 16 vCPUs (Intel Xeon).", "Our DFT code, r²SCAN single point with band energies (24 atoms, 144 k-points, bands at 164 k-points): 73 s on 16 vCPUs (Intel Xeon).", "Our DFT code, r²SCAN single point with density of states (24 atoms, 64 k-points, 512-point k-mesh for the density of states): 21 s on 16 vCPUs (Intel Xeon).", "Our DFT code, r²SCAN+SOC single point with density of states (24 atoms, 64 k-points, 512-point k-mesh for the density of states): 1.9 min on 16 vCPUs (Intel Xeon).", "Together these used 2.8 vCPU-hours."]}}